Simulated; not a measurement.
{"formula": "Ca2CrRuO6", "space_group": "C2/m", "property": "magnetic ordering temperature, exchange couplings and magnons", "method": {"name": "r²SCAN linear response, with a classical Monte Carlo", "program": "The DFT code and UppASD 6.0.2", "known_error": "On insulators it came within a fifth of the measured ordering temperature for 10 of 16 in our first test, but within a quarter for only 3 of 11 in a second, where it gave 0.5 to 5 times the measured one."}, "notes": ["The spins are turned slightly, with all the electrons free to relax, and the energy is mapped on E = −Σ J e·e over pairs of unit vectors, so a positive J favours parallel spins.", "The response is on a k-mesh of 216 points, with 112 empty bands and a smearing of 0.05 eV.", "Moments on 4d and 5d elements, here Ru, often shrink when they're turned far, which this model leaves out. Of the insulators on which we first tested this response against measurement, only one had such spins.", "The response leaves out the U with which the crystal was relaxed.", "The Curie–Weiss temperature is much rougher than an ordering temperature, and can have the wrong sign where couplings compete.", "A coupling's neighbours are the number of such pairs that an atom of its first site has, on average.", "With the same couplings, quantum spins S would have mean-field and Curie–Weiss temperatures (S + 1)/S times as large as these classical ones.", "For Cr, Mn, Fe and Ni, r²SCAN's couplings are about 1.1 to 1.7 times too strong (judging by Alaei et al., arXiv:2504.15764). Classical spins order too low, which partly hides that in the temperature.", "An element's sites are numbered as they come in the structure.", "The remaining notes are on the crystal's structure and ground state.", "r²SCAN+U can choose the wrong magnetic order, or give one to a crystal that really has none."], "caution": "The crystal's structure or ground state is in some doubt; see the notes after the results.", "values": {"curie_temperature_K": 430, "mean_field_temperature_K": 595, "curie_weiss_temperature_K": -625, "model_keeps_the_order": true, "magnon_bandwidth_meV": 123, "mean_spins_with_what_they_induce_μB": {"Cr": 2.65, "Ru": 2.64}, "chief_couplings": [{"pair": "Cr–Ru", "distance_Å": 3.79, "neighbours": 2, "spins": "opposed", "J_meV": -24.1}, {"pair": "Cr–Ru", "distance_Å": 3.83, "neighbours": 4, "spins": "opposed", "J_meV": -27.3}, {"pair": "Cr–Cr", "distance_Å": 5.39, "neighbours": 8, "spins": "parallel", "J_meV": -1.6}, {"pair": "Cr–Cr", "distance_Å": 5.39, "neighbours": 2, "spins": "parallel", "J_meV": 0.1}, {"pair": "Cr–Cr", "distance_Å": 7.58, "neighbours": 2, "spins": "parallel", "J_meV": 1.7}, {"pair": "Ru–Ru", "distance_Å": 5.39, "neighbours": 4, "spins": "parallel", "J_meV": -1.1}, {"pair": "Ru–Ru", "distance_Å": 5.39, "neighbours": 6, "spins": "parallel", "J_meV": -0.4}]}, "structure": {"cell": {"a": 9.318, "b": 5.39, "c": 5.431, "beta": 125.6}, "sites": [["Ca", "4i", 0.2502, 0, 0.7369], ["Cr", "2a", 0, 0, 0], ["Ru", "2d", 0, 0.5, 0.5], ["O", "4i", 0.2512, 0, 0.1624], ["O", "8j", 0.0488, 0.2502, 0.2996]], "relaxed_in": "r²SCAN+U (U = 1 eV on Cr)", "starting_structure": "a calculated one from the Alexandria database"}, "ground_state": {"method": "r²SCAN+U", "program": "dft", "energy_above_hull_meV_per_atom": 17, "magnetic_order": "ferrimagnetic"}, "notes_on_the_results": {"notes": ["In this calculation it is an insulator. The moment on O1 (0.11 μB) counts as induced, and not as a spin.", "All of one atom's couplings add up to: Cr +153, Ru +155 meV. In such a sum each counts as positive where it favours this order. The model fades them out between 7 and 14 Å, and each sum is of the faded ones, though the chief couplings are given whole. In the model, parallel spins lie 158 meV per spin above this order, with the structure held.", "In the model this order is stable against every small turn, so no spiral, canting or other order lies lower.", "The magnons are from linear spin-wave theory without anisotropy, and long waves travel at 43 km/s.", "The remaining notes are on the crystal's structure and ground state.", "The crystal lies 17 meV per atom above another structure of this formula, one built by analogy with a form of Ca₂FeRuO₆, in space group P2_1/c.", "The crystal has moments on Ru, which has no U, and in our tests on such compounds the gap in r²SCAN+U was typically a third of HSE06's.", "The ground state leaves out spin–orbit coupling, which is strong on Ru, and can change or remove the moments, and with them the order and any gap."]}, "run_times": {"this_property": ["r²SCAN single point (10 atoms, 5×5×5 k-mesh, spin-polarised, light settings): 19 s on 4 vCPUs (Intel Xeon).", "r²SCAN single point with exchange couplings (10 atoms, 6×6×6 k-mesh, spin-polarised): 94 s on 16 vCPUs (AMD EPYC).", "UppASD, classical Heisenberg Monte Carlo temperature scan with the model's ground state and spin waves (2 spins and 202 couplings per cell, supercells of some thousands of spins): 23 s on 16 vCPUs (AMD EPYC).", "Together these used 32 vCPU-minutes."]}}